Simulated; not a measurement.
{"series": "Dopants on 3.12% of the Te sites of CdTe (4.5×10²⁰ cm⁻³)", "what_changes": "the dopant", "about": "These values are gathered from the members' own records, and the series may have further members that aren't given here. A pair of members is compared in the methods that have both. The methods disagree on it if two put it in opposite orders, each by more than any stated margin, and it's otherwise too close to tell if one is within that margin. Signs are counted likewise. A percentage is null where the mean size is within the margin. Agreement between methods doesn't show that they're right.", "quantities": [{"quantity": "free electrons for each dopant, with holes negative", "methods_and_checks": ["Plane-wave PAW calculations in VASP 6.6.1 (our patched build) of ordered supercells with the undoped lattice, on r²SCAN's structures (with rVV10 in a layered host), with no spin–orbit coupling. Our own script unfolds their bands onto the host's."], "agreement": {"margin": 0.15, "all methods": {"on_each_pair's_order": {"agree": 12, "disagree": 0, "too_close_to_tell": 9}}, "TASK against r²SCAN": {"on_each_pair's_order": {"agree": 12, "disagree": 0, "too_close_to_tell": 9}, "mean_difference": 0.0, "mean_absolute_difference_as_percent_of_the_mean_size": 0.0}, "LAK against r²SCAN": {"on_each_pair's_order": {"agree": 12, "disagree": 0, "too_close_to_tell": 9}, "mean_difference": 0.0, "mean_absolute_difference_as_percent_of_the_mean_size": 0.0}, "HSE06 against r²SCAN": {"on_each_pair's_order": {"agree": 9, "disagree": 0, "too_close_to_tell": 6}, "mean_difference": 0.0, "mean_absolute_difference_as_percent_of_the_mean_size": 0.0}}}, {"quantity": "the change in the gap between the host's band edges, at the undoped lattice, in eV", "methods_and_checks": ["Plane-wave PAW calculations in VASP 6.6.1 (our patched build) of ordered supercells with the undoped lattice, on r²SCAN's structures (with rVV10 in a layered host), with no spin–orbit coupling. Our own script unfolds their bands onto the host's. None of these functionals has the carriers' dynamical screening, which narrows a real doped crystal's gap, and only the hybrid has part of their exchange. The gap's narrowing by carriers missed our check: for Si in β-Ga₂O₃ and Zn in GaAs, HSE06 gave only about 12% of that inferred from measurements, and the meta-GGAs about 5%. For 11 isovalent dopants in tetrahedral hosts and In₂O₃, HSE06's change of gap, with the lattice free, always had the measured sign, and a median error of 0.02 eV, or 18% (15 to 34% in the meta-GGAs). It missed our check on the differences between one host's dopants. The array's shape matters. For 147 dopants in two shapes of cell, scaled to one concentration, r²SCAN's change of gap differed by a median of 0.012 eV (28% of it), and for one in ten by over 0.04 eV, or more than its own size. The edges are the host's own, at Γ and at Γ, and each is the mean of any states that the dopant splits, at one k-point of the cell. Its own states, a split-off one or another valley may lie further into the gap."], "agreement": {"margin": 0.01, "all methods": {"on_each_pair's_order": {"agree": 19, "disagree": 0, "too_close_to_tell": 2}}, "TASK against r²SCAN": {"on_each_pair's_order": {"agree": 19, "disagree": 0, "too_close_to_tell": 2}, "mean_difference": -0.0143, "mean_absolute_difference_as_percent_of_the_mean_size": 18.9}, "LAK against r²SCAN": {"on_each_pair's_order": {"agree": 19, "disagree": 0, "too_close_to_tell": 2}, "mean_difference": -0.00871, "mean_absolute_difference_as_percent_of_the_mean_size": 11.9}, "HSE06 against r²SCAN": {"on_each_pair's_order": {"agree": 13, "disagree": 0, "too_close_to_tell": 2}, "mean_difference": -0.0268, "mean_absolute_difference_as_percent_of_the_mean_size": 51.9}}}, {"quantity": "the change in the gap once the lattice is free, in eV", "methods_and_checks": ["Plane-wave PAW calculations in VASP 6.6.1 (our patched build) of ordered supercells with the undoped lattice, on r²SCAN's structures (with rVV10 in a layered host), with no spin–orbit coupling. Our own script unfolds their bands onto the host's. None of these functionals has the carriers' dynamical screening, which narrows a real doped crystal's gap, and only the hybrid has part of their exchange. The gap's narrowing by carriers missed our check: for Si in β-Ga₂O₃ and Zn in GaAs, HSE06 gave only about 12% of that inferred from measurements, and the meta-GGAs about 5%. For 11 isovalent dopants in tetrahedral hosts and In₂O₃, HSE06's change of gap, with the lattice free, always had the measured sign, and a median error of 0.02 eV, or 18% (15 to 34% in the meta-GGAs). It missed our check on the differences between one host's dopants. The array's shape matters. For 147 dopants in two shapes of cell, scaled to one concentration, r²SCAN's change of gap differed by a median of 0.012 eV (28% of it), and for one in ten by over 0.04 eV, or more than its own size. The edges are the host's own, at Γ and at Γ, and each is the mean of any states that the dopant splits, at one k-point of the cell. Its own states, a split-off one or another valley may lie further into the gap. To that is added the undoped host's change of gap, in r²SCAN, under the strain that would free the doped cell."], "agreement": {"margin": 0.01, "all methods": {"on_each_pair's_order": {"agree": 18, "disagree": 1, "too_close_to_tell": 2}}, "TASK against r²SCAN": {"on_each_pair's_order": {"agree": 19, "disagree": 0, "too_close_to_tell": 2}, "mean_difference": -0.0141, "mean_absolute_difference_as_percent_of_the_mean_size": 22.0}, "LAK against r²SCAN": {"on_each_pair's_order": {"agree": 19, "disagree": 0, "too_close_to_tell": 2}, "mean_difference": -0.00843, "mean_absolute_difference_as_percent_of_the_mean_size": 13.1}, "HSE06 against r²SCAN": {"on_each_pair's_order": {"agree": 12, "disagree": 0, "too_close_to_tell": 3}, "mean_difference": -0.0272, "mean_absolute_difference_as_percent_of_the_mean_size": 52.9}}}, {"quantity": "the Fermi level's depth into the valence band, in eV", "methods_and_checks": ["Plane-wave PAW calculations in VASP 6.6.1 (our patched build) of ordered supercells with the undoped lattice, on r²SCAN's structures (with rVV10 in a layered host), with no spin–orbit coupling. Our own script unfolds their bands onto the host's. The rise of the absorption edge, or of the Fermi level over the valence edge, missed our check: for 10 donors in oxides and GaN, HSE06's was always above the measured one, by a median of 0.24 eV, or 82%, and the meta-GGAs' by 0.23 to 0.29 eV. It had the right order in 39 of the 41 pairs of one lab's samples that differ by over 0.05 eV. Between two shapes of cell, for 120 donors and acceptors in r²SCAN, the dopant's effect on the Fermi level differed by a median of 0.006 eV (2% of its depth), and for one in ten by over 0.04 eV (9%). Its effect on the mass differed by under 4% of the mass for nine in ten."], "agreement": {"margin": 0.03, "all methods": {"on_each_pair's_order": {"agree": 0, "disagree": 0, "too_close_to_tell": 6}}, "TASK against r²SCAN": {"on_each_pair's_order": {"agree": 0, "disagree": 0, "too_close_to_tell": 6}, "mean_difference": -0.00125, "mean_absolute_difference_as_percent_of_the_mean_size": 1.6}, "LAK against r²SCAN": {"on_each_pair's_order": {"agree": 0, "disagree": 0, "too_close_to_tell": 6}, "mean_difference": -0.00175, "mean_absolute_difference_as_percent_of_the_mean_size": 1.6}, "HSE06 against r²SCAN": {"on_each_pair's_order": {"agree": 0, "disagree": 0, "too_close_to_tell": 3}, "mean_difference": 0.00567, "mean_absolute_difference_as_percent_of_the_mean_size": 5.1}}}, {"quantity": "the holes' optical mass, in free electron masses", "methods_and_checks": ["Plane-wave PAW calculations in VASP 6.6.1 (our patched build) of ordered supercells with the undoped lattice, on r²SCAN's structures (with rVV10 in a layered host), with no spin–orbit coupling. Our own script unfolds their bands onto the host's. The masses missed our check against measured plasma energies: for 10 pairs of host and dopant, HSE06's median error was 32%, and the meta-GGAs' 19 to 34%. In HSE06, Mo in In₂O₃ got no mass, and counts as a miss. P in Ge was within 1%, Sn in In₂O₃ about 10% too light, C in GaAs 45% too heavy, and Nb in SrTiO₃ 65% too light. Two labs' masses for Al in ZnO themselves differ by a factor of 1.8. Between two shapes of cell, for 120 donors and acceptors in r²SCAN, the dopant's effect on the Fermi level differed by a median of 0.006 eV (2% of its depth), and for one in ten by over 0.04 eV (9%). Its effect on the mass differed by under 4% of the mass for nine in ten."], "agreement": {"margin": 0.05, "all methods": {"on_each_pair's_order": {"agree": 0, "disagree": 0, "too_close_to_tell": 6}}, "TASK against r²SCAN": {"on_each_pair's_order": {"agree": 0, "disagree": 0, "too_close_to_tell": 6}, "mean_difference": 0.01, "mean_absolute_difference_as_percent_of_the_mean_size": 1.6}, "LAK against r²SCAN": {"on_each_pair's_order": {"agree": 0, "disagree": 0, "too_close_to_tell": 6}, "mean_difference": 0.007, "mean_absolute_difference_as_percent_of_the_mean_size": 1.1}, "HSE06 against r²SCAN": {"on_each_pair's_order": {"agree": 0, "disagree": 0, "too_close_to_tell": 3}, "mean_difference": -0.0253, "mean_absolute_difference_as_percent_of_the_mean_size": 4.1}}}, {"quantity": "the holes' optical mass over that of the undoped host's rigid bands with as many, less one, in %", "methods_and_checks": ["Plane-wave PAW calculations in VASP 6.6.1 (our patched build) of ordered supercells with the undoped lattice, on r²SCAN's structures (with rVV10 in a layered host), with no spin–orbit coupling. Our own script unfolds their bands onto the host's. Between two shapes of cell, for 120 donors and acceptors in r²SCAN, the dopant's effect on the Fermi level differed by a median of 0.006 eV (2% of its depth), and for one in ten by over 0.04 eV (9%). Its effect on the mass differed by under 4% of the mass for nine in ten."], "agreement": {"margin": 8.0, "all methods": {"on_each_pair's_order": {"agree": 0, "disagree": 0, "too_close_to_tell": 6}}, "TASK against r²SCAN": {"on_each_pair's_order": {"agree": 0, "disagree": 0, "too_close_to_tell": 6}, "mean_difference": 0.5, "mean_absolute_difference_as_percent_of_the_mean_size": null}, "LAK against r²SCAN": {"on_each_pair's_order": {"agree": 0, "disagree": 0, "too_close_to_tell": 6}, "mean_difference": 0.5, "mean_absolute_difference_as_percent_of_the_mean_size": null}, "HSE06 against r²SCAN": {"on_each_pair's_order": {"agree": 0, "disagree": 0, "too_close_to_tell": 3}, "mean_difference": -1.0, "mean_absolute_difference_as_percent_of_the_mean_size": null}}}, {"quantity": "the rise of the vertical absorption edge with holes, at the undoped lattice, in eV", "methods_and_checks": ["Plane-wave PAW calculations in VASP 6.6.1 (our patched build) of ordered supercells with the undoped lattice, on r²SCAN's structures (with rVV10 in a layered host), with no spin–orbit coupling. Our own script unfolds their bands onto the host's. None of these functionals has the carriers' dynamical screening, which narrows a real doped crystal's gap, and only the hybrid has part of their exchange. The rise of the absorption edge, or of the Fermi level over the valence edge, missed our check: for 10 donors in oxides and GaN, HSE06's was always above the measured one, by a median of 0.24 eV, or 82%, and the meta-GGAs' by 0.23 to 0.29 eV. It had the right order in 39 of the 41 pairs of one lab's samples that differ by over 0.05 eV."], "agreement": {"margin": 0.03, "all methods": {"on_each_pair's_order": {"agree": 6, "disagree": 0}}, "TASK against r²SCAN": {"on_each_pair's_order": {"agree": 6, "disagree": 0}, "mean_difference": -0.028, "mean_absolute_difference_as_percent_of_the_mean_size": 23.2}, "LAK against r²SCAN": {"on_each_pair's_order": {"agree": 6, "disagree": 0}, "mean_difference": -0.012, "mean_absolute_difference_as_percent_of_the_mean_size": 10.0}, "HSE06 against r²SCAN": {"on_each_pair's_order": {"agree": 3, "disagree": 0}, "mean_difference": -0.0123, "mean_absolute_difference_as_percent_of_the_mean_size": 7.7}}}, {"quantity": "the lattice's mean linear strain over the dopants' density, in Å³", "methods_and_checks": [{"for": ["N", "P", "As", "Sb"], "about": "r²SCAN in VASP 6.6.1 (our patched build): the stress of an ordered supercell, relaxed at the undoped lattice, over the host's stiffness. Against measured lattices, for 17 dopants in Si, Ge, diamond, GaAs, GaSb and two oxides, the median error in the strain over the dopants' density was 0.25 Å³, or 9%, with every sign right, which passed our check. In those oxides, Nb's in SrTiO₃ was 1% too large, and Sn's in In₂O₃ 37% too small. It has no layered host."}, {"for": ["Cl", "Br", "I"], "about": "r²SCAN in VASP 6.6.1 (our patched build): the stress of an ordered supercell, relaxed at the undoped lattice, over the host's stiffness. Against measured lattices, for 17 dopants in Si, Ge, diamond, GaAs, GaSb and two oxides, the median error in the strain over the dopants' density was 0.25 Å³, or 9%, with every sign right, which passed our check. In those oxides, Nb's in SrTiO₃ was 1% too large, and Sn's in In₂O₃ 37% too small. It has no layered host. "}]}, {"quantity": "the scattering potential for holes, in eV Å³", "methods_and_checks": ["Plane-wave PAW calculations in VASP 6.6.1 (our patched build) of ordered supercells with the undoped lattice, on r²SCAN's structures (with rVV10 in a layered host), with no spin–orbit coupling. Our own script unfolds their bands onto the host's. The array folds host states near the valence edge onto each other, and the dopant's self-consistent potential mixes them. The scattering potential is the root-mean-square matrix element between those that first become nearly level, about 0.18 eV from the edge and 0.48 Å⁻¹ apart, times the cell's volume. Where a second band is nearly level at the same wavevector, the mean includes the element with it too, which may be zero by symmetry. In the Born approximation the rate of scattering between them goes as its square. It isn't a mobility, and says nothing of scattering between other states. It's left out where the dopant mixes them strongly with further levels. It hasn't been checked against measurements."], "agreement": {"margin": 10.0, "all methods": {"on_each_pair's_order": {"agree": 5, "disagree": 0, "too_close_to_tell": 1}}, "TASK against r²SCAN": {"on_each_pair's_order": {"agree": 5, "disagree": 0, "too_close_to_tell": 1}, "mean_difference": 8.75, "mean_absolute_difference_as_percent_of_the_mean_size": 11.7}, "LAK against r²SCAN": {"on_each_pair's_order": {"agree": 5, "disagree": 0, "too_close_to_tell": 1}, "mean_difference": 2.5, "mean_absolute_difference_as_percent_of_the_mean_size": 4.4}, "HSE06 against r²SCAN": {"on_each_pair's_order": {"agree": 3, "disagree": 0}, "mean_difference": 9.0, "mean_absolute_difference_as_percent_of_the_mean_size": 10.3}}}, {"quantity": "the Fermi level's depth into the conduction band, in eV", "methods_and_checks": ["Plane-wave PAW calculations in VASP 6.6.1 (our patched build) of ordered supercells with the undoped lattice, on r²SCAN's structures (with rVV10 in a layered host), with no spin–orbit coupling. Our own script unfolds their bands onto the host's. The rise of the absorption edge, or of the Fermi level over the valence edge, missed our check: for 10 donors in oxides and GaN, HSE06's was always above the measured one, by a median of 0.24 eV, or 82%, and the meta-GGAs' by 0.23 to 0.29 eV. It had the right order in 39 of the 41 pairs of one lab's samples that differ by over 0.05 eV. Between two shapes of cell, for 120 donors and acceptors in r²SCAN, the dopant's effect on the Fermi level differed by a median of 0.006 eV (2% of its depth), and for one in ten by over 0.04 eV (9%). Its effect on the mass differed by under 4% of the mass for nine in ten."], "agreement": {"margin": 0.03, "all methods": {"on_each_pair's_order": {"agree": 1, "disagree": 0, "too_close_to_tell": 2}}, "r²SCAN against HSE06": {"on_each_pair's_order": {"agree": 1, "disagree": 0, "too_close_to_tell": 2}, "mean_difference": -0.0433, "mean_absolute_difference_as_percent_of_the_mean_size": 4.3}, "TASK against HSE06": {"on_each_pair's_order": {"agree": 1, "disagree": 0, "too_close_to_tell": 2}, "mean_difference": -0.157, "mean_absolute_difference_as_percent_of_the_mean_size": 15.5}, "LAK against HSE06": {"on_each_pair's_order": {"agree": 1, "disagree": 0, "too_close_to_tell": 2}, "mean_difference": -0.0867, "mean_absolute_difference_as_percent_of_the_mean_size": 8.5}}}, {"quantity": "the electrons' optical mass, in free electron masses", "methods_and_checks": ["Plane-wave PAW calculations in VASP 6.6.1 (our patched build) of ordered supercells with the undoped lattice, on r²SCAN's structures (with rVV10 in a layered host), with no spin–orbit coupling. Our own script unfolds their bands onto the host's. The masses missed our check against measured plasma energies: for 10 pairs of host and dopant, HSE06's median error was 32%, and the meta-GGAs' 19 to 34%. In HSE06, Mo in In₂O₃ got no mass, and counts as a miss. P in Ge was within 1%, Sn in In₂O₃ about 10% too light, C in GaAs 45% too heavy, and Nb in SrTiO₃ 65% too light. Two labs' masses for Al in ZnO themselves differ by a factor of 1.8. Between two shapes of cell, for 120 donors and acceptors in r²SCAN, the dopant's effect on the Fermi level differed by a median of 0.006 eV (2% of its depth), and for one in ten by over 0.04 eV (9%). Its effect on the mass differed by under 4% of the mass for nine in ten."], "agreement": {"margin": 0.03, "all methods": {"on_each_pair's_order": {"agree": 0, "disagree": 0, "too_close_to_tell": 3}}, "r²SCAN against HSE06": {"on_each_pair's_order": {"agree": 0, "disagree": 0, "too_close_to_tell": 3}, "mean_difference": 0.0243, "mean_absolute_difference_as_percent_of_the_mean_size": 7.0}, "TASK against HSE06": {"on_each_pair's_order": {"agree": 0, "disagree": 0, "too_close_to_tell": 3}, "mean_difference": 0.0527, "mean_absolute_difference_as_percent_of_the_mean_size": 15.1}, "LAK against HSE06": {"on_each_pair's_order": {"agree": 0, "disagree": 0, "too_close_to_tell": 3}, "mean_difference": 0.0243, "mean_absolute_difference_as_percent_of_the_mean_size": 7.0}}}, {"quantity": "the electrons' optical mass over that of the undoped host's rigid bands with as many, less one, in %", "methods_and_checks": ["Plane-wave PAW calculations in VASP 6.6.1 (our patched build) of ordered supercells with the undoped lattice, on r²SCAN's structures (with rVV10 in a layered host), with no spin–orbit coupling. Our own script unfolds their bands onto the host's. Between two shapes of cell, for 120 donors and acceptors in r²SCAN, the dopant's effect on the Fermi level differed by a median of 0.006 eV (2% of its depth), and for one in ten by over 0.04 eV (9%). Its effect on the mass differed by under 4% of the mass for nine in ten."], "agreement": {"margin": 8.0, "all methods": {"on_each_pair's_order": {"agree": 0, "disagree": 0, "too_close_to_tell": 3}}, "r²SCAN against HSE06": {"on_each_pair's_order": {"agree": 0, "disagree": 0, "too_close_to_tell": 3}, "mean_difference": 1.67, "mean_absolute_difference_as_percent_of_the_mean_size": null}, "TASK against HSE06": {"on_each_pair's_order": {"agree": 0, "disagree": 0, "too_close_to_tell": 3}, "mean_difference": -0.333, "mean_absolute_difference_as_percent_of_the_mean_size": null}, "LAK against HSE06": {"on_each_pair's_order": {"agree": 0, "disagree": 0, "too_close_to_tell": 3}, "mean_difference": 2.67, "mean_absolute_difference_as_percent_of_the_mean_size": null}}}, {"quantity": "the rise of the vertical absorption edge with electrons, at the undoped lattice, in eV", "methods_and_checks": ["Plane-wave PAW calculations in VASP 6.6.1 (our patched build) of ordered supercells with the undoped lattice, on r²SCAN's structures (with rVV10 in a layered host), with no spin–orbit coupling. Our own script unfolds their bands onto the host's. None of these functionals has the carriers' dynamical screening, which narrows a real doped crystal's gap, and only the hybrid has part of their exchange. The rise of the absorption edge, or of the Fermi level over the valence edge, missed our check: for 10 donors in oxides and GaN, HSE06's was always above the measured one, by a median of 0.24 eV, or 82%, and the meta-GGAs' by 0.23 to 0.29 eV. It had the right order in 39 of the 41 pairs of one lab's samples that differ by over 0.05 eV."], "agreement": {"margin": 0.03, "all methods": {"on_each_pair's_order": {"agree": 3, "disagree": 0}}, "r²SCAN against HSE06": {"on_each_pair's_order": {"agree": 3, "disagree": 0}, "mean_difference": -0.016, "mean_absolute_difference_as_percent_of_the_mean_size": 1.6}, "TASK against HSE06": {"on_each_pair's_order": {"agree": 3, "disagree": 0}, "mean_difference": -0.134, "mean_absolute_difference_as_percent_of_the_mean_size": 13.0}, "LAK against HSE06": {"on_each_pair's_order": {"agree": 3, "disagree": 0}, "mean_difference": -0.068, "mean_absolute_difference_as_percent_of_the_mean_size": 6.6}}}, {"quantity": "the scattering potential for electrons, in eV Å³", "methods_and_checks": ["Plane-wave PAW calculations in VASP 6.6.1 (our patched build) of ordered supercells with the undoped lattice, on r²SCAN's structures (with rVV10 in a layered host), with no spin–orbit coupling. Our own script unfolds their bands onto the host's. The array folds host states near the conduction edge onto each other, and the dopant's self-consistent potential mixes them. The scattering potential is the root-mean-square matrix element between those that first become nearly level, about 1.21 eV from the edge and 0.48 Å⁻¹ apart, times the cell's volume. Where a second band is nearly level at the same wavevector, the mean includes the element with it too, which may be zero by symmetry. In the Born approximation the rate of scattering between them goes as its square. It isn't a mobility, and says nothing of scattering between other states. It's left out where the dopant mixes them strongly with further levels. It hasn't been checked against measurements."], "agreement": {"margin": 10.0, "all methods": {"on_each_pair's_order": {"agree": 1, "disagree": 0}}, "HSE06 against TASK": {"on_each_pair's_order": {"agree": 1, "disagree": 0}, "mean_difference": 20.5, "mean_absolute_difference_as_percent_of_the_mean_size": 69.5}, "r²SCAN against TASK": {"on_each_pair's_order": {"agree": 1, "disagree": 0}, "mean_difference": 15.5, "mean_absolute_difference_as_percent_of_the_mean_size": 52.5}}}]}